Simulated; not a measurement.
{"formula": "Eu3MnO6", "space_group": "R-3", "property": "Mössbauer parameters", "of": {"nucleus": "151Eu"}, "method": {"name": "r²SCAN", "program": "dft", "known_error": "In our tests its isomer shifts missed 26 measured ones by 1.3 mm/s on average, of a range of 14."}, "notes": ["The parameters are for atoms at rest. Velocities are for the γ ray of 21.54 keV. They are calculated without the U, on the structure and in the magnetic order that r²SCAN+U gave. The coupling is eQVzz, for the ground level's tabulated quadrupole moment Q of +903 mb (Stone, IAEA, INDC(NDS)-0833, 2021).", "The isomer shift is against EuF₃, from the density at the nucleus by a straight line that is fitted to the measured shifts of 26 sites. It spreads the shifts of Eu(II) about half as widely again as they are measured. For Eu(III) it has held only in oxides and a fluoride. Beside Cl and Br, r²SCAN left that ion partly divalent, and its shift 4 mm/s too low. We haven't compared this nucleus's calculated couplings with measured ones.", "Spin–orbit coupling is left out, which can move the gradients at and beside Eu. In our tests it moved some heavy elements' by next to nothing, and Bi's in Bi₂Se₃ by over half.", "The gradients are those of the magnetic state, whose order, uneven filling of the orbitals or slight distortion can give a site a gradient or an asymmetry that the structure's symmetry forbids.", "In a metal, Eu that is really trivalent or of intermediate valence can come out too nearly divalent, with a shift that is several mm/s too low.", "The remaining notes are on the crystal's structure and ground state.", "r²SCAN can make the volume of a compound of divalent Eu 5% too small. It also binds trivalent Eu too weakly, by about 0.6 eV for each Eu atom beyond its usual error, in our test against measurement.", "r²SCAN+U can choose the wrong magnetic order, or give one to a crystal that really has none."], "caution": "The crystal's structure or ground state is in some doubt; see the notes after the results.", "values": {"sites": {"Eu": {"isomer_shift_mm_per_s": -2.1, "quadrupole_coupling_mm_per_s": null}}}, "structure": {"cell": {"a": 9.528, "c": 10.825}, "sites": [["Eu", "18f", 0.0424, 0.2687, 0.2004], ["Mn", "3a", 0, 0, 0], ["Mn", "3b", 0, 0, 0.5], ["O", "18f", 0.0272, 0.1773, 0.8971], ["O", "18f", 0.0299, 0.1885, 0.4043]], "relaxed_in": "r²SCAN+U (U = 1.7 eV on Mn)", "starting_structure": "a guess, made by putting other elements into another crystal's structure, and relaxing or resizing it with learned potentials"}, "ground_state": {"method": "r²SCAN+U", "program": "dft", "energy_above_hull_meV_per_atom": 57, "magnetic_order": "ferrimagnetic", "kind_of_order_is_decided_in_this_method": false}, "notes_on_the_results": {"notes": ["At Eu the calculation gives a quadrupole coupling eQVzz of −9.87 mm/s, from Vzz = −7.85 at 76° to its shortest bond (to O) and η = 0.84, with Vzz in 10²¹ V/m².", "No quadrupole coupling is given as a value, since the f shell isn't half full, and this calculation can't be relied on for which of its orbitals are filled.", "No hyperfine field is given, since in our tests at Eu and Gd its contact part was 3 to 8 times the whole measured field.", "The remaining notes are on the crystal's structure and ground state.", "Its Eu has a moment of about 6 μB, which marks it as trivalent, or nearly so. The real trivalent ion has no moment in its ground state, since its orbital moment, which is left out here, cancels its spin. r²SCAN+U also puts its one empty majority-spin 4f level at or just above the Fermi level, which closes any real gap or makes it far too narrow.", "The magnetic order is undecided, since the lowest states are too close to rank with confidence.", "The Mn ions lie on a symmetry axis and, by a rough count from the net moment, may have their d level partly filled. Uniform strains that split it led to no clearly lower state, but no run started from a Jahn–Teller distortion that alternates from ion to ion. So r²SCAN+U could have missed a gap that needs such a distortion, or an order of the orbitals or charges.", "The electrons with a U may settle in several states, and this is the lowest that a search found in this cell.", "r²SCAN puts europium's filled 4f states too high, which often closes a gap, and then makes its magnetic order unreliable. In that functional the crystal's electrons nearly fill whole bands, so the real one may well be a semiconductor."]}, "run_times": {"this_property": ["r²SCAN single point (20 atoms, 54 k-points, spin-polarised): 2.8 min on 4 vCPUs (Intel Xeon).", "r²SCAN single point (20 atoms, 324 k-points, spin-polarised): 83 s on 16 vCPUs (AMD EPYC).", "r²SCAN single point with electric field gradients, 2 runs (20 atoms, spin-polarised): 1.9 min (324 k-points) and 5.2 min (686 k-points) on 16 vCPUs (Intel Xeon).", "Together these used 2.5 vCPU-hours."]}}